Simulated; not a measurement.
{"molecule": "GeCl3(NEt2)", "what": "The cross section and rate for the ionisation of trichloro(diethylamino)germane by electrons, with its polarisability, in the gas", "formula": "C4H10Cl3GeN", "ligands": {"NEt2": "diethylamido"}, "about": "Each species is calculated as one molecule in vacuum, in its lowest form found. Molecules are chosen to fill series, and some have never been made.", "series": ["The ions of MCl3(NEt2), in the gas", "The ions of Ge(NEt2)X3, in the gas", "The ions of GeCl3X, in the gas"], "method": {"structure": "The lowest form found of the neutral, a singlet, from starts that the learned potential OrbMol-v2 proposed. It was relaxed in ωB97X-D3(BJ), in PySCF.", "cross_section": "The binary-encounter-Bethe (BEB) model of Kim and Rudd (Phys. Rev. A 50, 3954), a formula with no fitted constant, on the binding and kinetic energies of Hartree–Fock orbitals from PySCF 2.15.1. Those are in def2-TZVP. The level with the largest share (98%) of the orbital that ωB97X-D3(BJ)'s ion lacks is moved to ωB97M-V's vertical ionisation energy, as is any that lies above that, and the others keep Hartree–Fock's energies, which are often too deep. The rates depend strongly on those levels, so they're rougher than the peak. It's the total over all the ions that a collision gives, but leaves out excitation followed by autoionisation. Orbitals of like energies are listed together. Atoms beyond Ne have that basis uncontracted, and SBKJC core potentials, after Huo and Kim (Chem. Phys. Lett. 319, 576). Ionisation from those cores is left out.", "on_G₀W₀'s_levels": "The same sum, on ωB97X-D3(BJ)'s orbitals in that basis, with their binding energies from PySCF's G₀W₀ (density-fitted, by analytic continuation), and with no level moved. Each estimates a band of the photoelectron spectrum, without spin–orbit coupling, though beyond about 20 eV a real band often breaks up into satellites. Levels that DFT puts deeper than 40 eV only keep DFT's energies, and are marked so. A level's make-up is Löwdin's, in the free atoms' orbitals.", "dipole_and_polarisability": "ωB97M-V without its VV10 term, in PySCF, with all electrons in x2c-TZVPPall and diffuse functions. The polarisability is the electronic part alone, from the dipole in small static fields."}, "checks_against_measurements": ["On 13 measured peak cross sections of main-group molecules (etchants, CO2 and halides of Si, Ga, Ge and Sn), BEB on Hartree–Fock's levels is off by a mean of 1.54 Å² (20.6%), and it misses the limits that were set beforehand (20% in values, 50% in their differences, and 85% of those with the right sign). Its mean signed error is -9.8%, and its largest is 3.71 Å². Its differences between related molecules are 38% off, and 10 of the 11 that are clearly not zero have the right sign. On those 13, BEB on G₀W₀'s levels is off by 22.7%, and misses the limits too. On 7 more (alcohols, oxides of nitrogen and C2H2), which are too few to judge, the two are off by 12.5% and 20.6%, or 16.1% and 19.5% with a rough value for SiMe4.", "The rates, and the cross sections away from the peak, aren't checked.", "On 240 measured photoelectron bands up to 20 eV, of 50 small closed-shell molecules with no metal (matched in order), G₀W₀ is off by a mean of 0.24 eV (1.6%) and at most 1.0 eV, which passes the limit of 3% that was set beforehand. On 58 measured first bands of closed shells, many with heavy atoms, G₀W₀ is off by a mean of 0.15 eV (1.3%) and at most 0.5 eV, which passes the limit of 3% that was set beforehand. Radicals' aren't checked.", "On 16 measured polarisabilities (of hydrides, halides, three metallocenes and OsO4), ωB97M-V is off by a mean of 0.31 Å³ (3.6%), which passes the limit of 6% that was set beforehand, as do its trends. It had no case like this one, so this counts as unchecked."], "vertical_ionisation_energy_eV": {"ωB97M-V": 8.9, "PBE0-D3(BJ)": 8.72, "r²SCAN-D4": 8.6, "B2GP-PLYP-D3(BJ)": 8.9}, "Hartree–Fock_orbitals_[binding_eV,kinetic_eV,electrons]": [[10.4, 43.0, 2, "moved to the ionisation energy"], [12.6, 25.0, 4], [12.6, 28.4, 4], [13.2, 24.0, 4], [13.6, 25.2, 2], [13.7, 31.6, 2], [14.3, 29.9, 4], [14.9, 25.5, 4], [15.0, 22.3, 2], [16.0, 28.1, 4], [16.3, 31.1, 2], [17.8, 22.7, 2], [18.0, 27.2, 2], [19.8, 25.1, 2], [21.9, 34.0, 2], [23.9, 34.8, 2], [26.8, 37.6, 2], [28.3, 36.5, 2], [29.7, 14.7, 4], [30.7, 14.3, 2], [33.4, 43.3, 2], [306.1, 435.9, 8], [423.8, 601.9, 2]], "BEB_cross_section_Å²": {"10 eV": 0.159, "12 eV": 0.455, "15 eV": 2.19, "20 eV": 7.57, "30 eV": 15.5, "50 eV": 22.3, "70 eV": 23.8, "100 eV": 23.1, "200 eV": 18.2, "500 eV": 10.6, "1000 eV": 6.4}, "its_peak": {"eV": 74, "Å²": 23.8}, "BEB_rate_coefficient_for_Maxwellian_electrons_m³_per_s": {"kT = 2 eV": {"value": 3.9e-16, "with_the_methods'_highest_and_lowest_ionisation_energies": [3.9e-16, 4.4e-16]}, "kT = 3 eV": {"value": 3.6e-15, "with_the_methods'_highest_and_lowest_ionisation_energies": [3.6e-15, 3.7e-15]}, "kT = 5 eV": {"value": 2.6e-14, "with_the_methods'_highest_and_lowest_ionisation_energies": [2.6e-14, 2.7e-14]}, "kT = 10 eV": {"value": 1.5e-13, "with_the_methods'_highest_and_lowest_ionisation_energies": [1.5e-13, 1.5e-13]}}, "on_G₀W₀'s_levels": {"G₀W₀_levels_[binding_eV,kinetic_eV,electrons,make-up]": [[9.3, 44.0, 2, "65% N 2p"], [11.7, 25.1, 2, "98% Cl 3p"], [11.8, 28.8, 4, "68% Cl 3p"], [11.9, 25.5, 2, "91% Cl 3p"], [12.4, 24.4, 4, "88% Cl 3p"], [12.8, 25.3, 2, "54% Cl 3p, 22% C 2p"], [12.9, 31.6, 2, "44% C 2p, 35% H 1s"], [13.4, 30.7, 4, "54% C 2p, 28% H 1s"], [14.0, 25.5, 2, "56% Cl 3p, 21% C 2p"], [14.0, 27.4, 2, "48% C 2p, 33% H 1s"], [14.1, 22.5, 2, "69% Cl 3p"], [14.9, 29.1, 6, "51% C 2p"], [16.5, 23.2, 2, "39% C 2p, 22% Cl 3p"], [16.6, 27.8, 2, "54% C 2p"], [18.1, 27.7, 2, "28% C 2p"], [19.6, 32.4, 2, "23% H 1s, 22% C 2s"], [21.4, 35.8, 2, "35% C 2s, 30% H 1s"], [23.5, 38.3, 2, "42% C 2s, 25% H 1s"], [24.7, 37.5, 2, "58% C 2s, 25% H 1s"], [25.0, 14.9, 4, "86% Cl 3s"], [26.1, 15.3, 2, "71% Cl 3s"], [28.3, 42.7, 2, "40% N 2s, 24% C 2s"], [280.2, 435.5, 8, "99% C 1s", "DFT's"], [392.6, 601.4, 2, "100% N 1s", "DFT's"]], "BEB_cross_section_Å²": {"10 eV": 0.0954, "12 eV": 0.435, "15 eV": 3.2, "20 eV": 9.5, "30 eV": 18.4, "50 eV": 25.5, "70 eV": 26.8, "100 eV": 25.9, "200 eV": 20.1, "500 eV": 11.6, "1000 eV": 6.97}, "its_peak": {"eV": 71, "Å²": 26.8}, "BEB_rate_coefficient_for_Maxwellian_electrons_m³_per_s": {"kT = 2 eV": 4.8e-16, "kT = 3 eV": 4.5e-15, "kT = 5 eV": 3.3e-14, "kT = 10 eV": 1.8e-13}, "agreement": "Its first level, at 9.25 eV, is 4% above ωB97M-V's vertical ionisation energy. Its peak is 13% above that on Hartree–Fock's levels, and its rate at kT = 3 eV is 27% above theirs."}, "in_ωB97M-V": {"dipole_moment_D": 2.94, "mean_polarisability_Å³": 19.0}, "atoms_in_ωB97X-D3(BJ)_Å": "Ge 0.000 0.000 0.000; Cl 0.355 1.024 1.822; Cl -0.801 -1.920 0.498; Cl -1.531 1.002 -1.077; C 3.173 -1.625 0.068; C 2.786 -0.196 -0.308; N 1.495 -0.064 -0.989; C 1.355 -0.736 -2.287; C 2.328 -0.201 -3.333; H 3.284 -2.267 -0.821; H 4.135 -1.631 0.604; H 2.414 -2.082 0.722; H 3.560 0.252 -0.953; H 2.753 0.431 0.596; H 0.325 -0.565 -2.641; H 1.470 -1.831 -2.187; H 2.237 0.892 -3.423; H 3.373 -0.443 -3.085; H 2.110 -0.653 -4.313", "run_times": ["ωB97X-D3(BJ) relaxations of a neutral species, with its vibrations, and its single points in four functionals and with spin–orbit coupling, and its ions at that structure, its Hartree–Fock orbitals and its dipole in small fields, in PySCF (19 atoms): 1,527 s on 8 vCPUs (AMD EPYC).", "ωB97X-D3(BJ) single points of a neutral and its cation, with the neutral's Hartree–Fock orbitals and G0W0 levels, in PySCF (19 atoms): 257 s on 8 vCPUs (AMD EPYC)."]}